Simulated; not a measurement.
{"formula": "CaPdF6", "space_group": "R-3", "property": "vacancy", "of": {"defect": "F vacancy", "charge": 0}, "method": {"name": "r²SCAN supercell, relaxed in a fixed cell", "program": "dft", "known_error": "In 25 pure metals the vacancy's energy was 0.3 eV from the measured one on average and up to 1.1 eV off, and five vacancies other than O's in compounds with a gap were 0.2 to 1.1 eV too low; no alloy or metallic compound was checked, and of magnetic compounds only two oxides, whose O vacancies were 0.3 and 0.9 eV too high."}, "notes": ["It is in a supercell of 64 atoms that repeats every 10.4 Å.", "In the compound the chemical potential of F is at most its element's, and wherever it is lower, the vacancy costs less by as much.", "Only the neutral defect was calculated, though in a crystal with a gap a charged one may cost less.", "The remaining notes are on the crystal's structure and ground state.", "In our tests on compounds of Rh, Ir, Pd, Pt or Au with oxygen or a halogen, the gap in r²SCAN was typically 30 to 50% narrower than HSE06's, which may itself be too wide."], "values": {"formation_energy_with_its_atom_put_in_its_element_eV": 2.88, "the_same_with_no_atom_moved_eV": 3.3, "element_as": "F₂ molecules", "change_of_net_moment_muB": 1.0}, "structure": {"cell": {"a": 5.184, "c": 14.659}, "sites": [["Ca", "3a", 0, 0, 0], ["Pd", "3b", 0, 0, 0.5], ["F", "18f", 0.0373, 0.3653, 0.2432]], "relaxed_in": "r²SCAN", "starting_structure": "a measured one from the Crystallography Open Database"}, "ground_state": {"method": "r²SCAN", "program": "dft", "energy_above_hull_meV_per_atom": 0, "magnetic_order": "none"}, "notes_on_the_results": {"notes": ["Relaxing moves the nearest atoms: 1 Pd by 0.04 Å inwards; 1 Ca by 0.33 Å outwards.", "The crystal's gap in r²SCAN is 2.70 eV, and the vacancy leaves 7.0 electrons in it, about 0.5 eV above the valence band (from 0.3 to 0.8 eV in this cell).", "A learned potential (PET-OMat) gave DFT its first guess, and found no other low minimum by pushing the atoms around this vacancy. From the undistorted crystal, DFT reached the same energy."]}, "run_times": {"this_property": ["The learned potential PET-OMat, relaxations of a supercell with a vacancy (63 atoms, 1 defect position): 78 s on 16 vCPUs (AMD EPYC).", "r²SCAN relaxation in a fixed cell, 5 runs (2×2×2 k-mesh): from 18 s (64 atoms, 5 steps) to 58 s (63 atoms, spin-polarised, 4 steps) on 16 vCPUs (AMD EPYC), summing to 3.3 min.", "r²SCAN single point, 6 runs (63 atoms, spin-polarised): from 35 s (2×2×2 k-mesh) to 1.7 min (25 k-points) on 16 vCPUs (AMD EPYC), summing to 5.0 min.", "r²SCAN single point, 2 runs (8 atoms): 6 s (4×4×4 k-mesh) and 7 s (200 k-points) on 4 vCPUs (AMD EPYC).", "Together these used 2.6 vCPU-hours.", "Its runs, timed or not, include those on the perfect crystal, but not any shared ones behind its element's energy."]}}